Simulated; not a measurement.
{"formula": "RhSb3", "space_group": "Im-3", "property": "phonon spectrum", "method": {"name": "harmonic phonons by finite displacements in r²SCAN", "program": "The DFT code for the forces and phonopy 4.13 for the interpolation, with our own scripts for the force constants and sums", "known_error": "In our tests on crystals that r²SCAN makes metals without moments, the entropy at 298 K was typically 2% from the measured one and at worst 13% too low (13 crystals), the highest optical frequency at Γ, without any longitudinal shift, typically 4% and at worst 14% (14), and the zone's boundary wasn't tested."}, "notes": ["The force constants are from frozen waves at 3 distinct wavevectors, on a superlattice that is at least 16 Å across.", "The electrons are smeared by 0.15 eV, which weakens any anomaly that comes from the Fermi surface.", "The sums over the modes are given whether or not the crystal survives to each temperature, and leave out anharmonicity, thermal expansion and the electrons' part.", "The k-points can move a metal's low modes far: in our tests a denser mesh raised one by half in one metal, and made a large imaginary one real in another.", "An instability that the Fermi surface causes between the calculated wavevectors could be missed, as could a weak one to a uniform strain.", "The Debye temperature is that of a Debye spectrum with the same mean frequency, and can lie far from the usual one, which rests on the sound waves.", "The dispersion's lines are in the reciprocal axes of the conventional cell, and run from Γ up to the wave that doubles the primitive cell. A point with * is interpolated, which is least sure for the lowest branches, and can make a real mode imaginary.", "The values leave out spin–orbit coupling."], "caution": "Some of these results are doubtful; see the notes after them.", "values": {"has_imaginary_modes": false, "highest_frequency_cm-1": 232, "optical_frequencies_at_gamma_cm-1": [81, 81, 81, 82, 82, 82, 105, 113, 113, 113, 116, 116, 116, 120, 120, 142, 142, 146, 146, 146, 154, 160, 160, 160, 166, 166, 166, 182, 187, 187, 189, 189, 189, 203, 203, 203, 214, 214, 214, 214, 225, 225, 227, 227, 227], "frequencies_at_zone_boundary_cm-1": {"H": [54, 54, 54, 79, 79, 79, 85, 85, 85, 93, 93, 93, 112, 112, 112, 126, 126, 126, 134, 134, 147, 151, 151, 151, 165, 165, 165, 170, 170, 172, 172, 172, 185, 185, 185, 196, 196, 196, 209, 214, 216, 216, 216, 229, 229, 229, 229, 229], "N": [58, 58, 60, 70, 72, 84, 84, 85, 90, 95, 102, 105, 115, 116, 119, 122, 126, 127, 132, 134, 141, 143, 148, 148, 150, 155, 159, 160, 172, 174, 175, 183, 185, 187, 188, 192, 207, 209, 210, 213, 215, 217, 217, 221, 225, 226, 228, 232]}, "dispersion_cm-1": {"(ζ, 0, 0)": {"ζ = 0": [0, 0, 0, 81, 81, 81, 82, 82, 82, 105, 113, 113, 113, 115, 115, 115, 120, 120, 142, 142, 146, 146, 146, 154, 160, 160, 160, 166, 166, 166, 182, 187, 187, 189, 189, 189, 203, 203, 203, 214, 214, 214, 214, 225, 225, 227, 227, 227], "ζ = 1/2*": [43, 43, 68, 68, 76, 79, 85, 87, 88, 92, 102, 110, 111, 114, 116, 116, 124, 129, 130, 138, 144, 147, 149, 154, 155, 156, 162, 165, 172, 173, 176, 183, 184, 185, 185, 196, 201, 205, 211, 212, 213, 219, 219, 220, 225, 227, 229, 229], "ζ = 1": [54, 54, 54, 79, 79, 79, 85, 85, 85, 93, 93, 93, 112, 112, 112, 126, 126, 126, 134, 134, 147, 151, 151, 151, 165, 165, 165, 170, 170, 172, 172, 172, 185, 185, 185, 196, 196, 196, 209, 214, 216, 216, 216, 229, 229, 229, 229, 229]}, "(ζ, ζ, 0)": {"ζ = 0": [0, 0, 0, 81, 81, 81, 82, 82, 82, 105, 113, 113, 113, 115, 115, 115, 120, 120, 142, 142, 146, 146, 146, 154, 160, 160, 160, 166, 166, 166, 182, 187, 187, 189, 189, 189, 203, 203, 203, 214, 214, 214, 214, 225, 225, 227, 227, 227], "ζ = 1/4*": [32, 38, 58, 73, 75, 76, 83, 84, 85, 102, 104, 109, 112, 114, 114, 117, 126, 132, 138, 142, 145, 146, 148, 149, 151, 155, 160, 161, 172, 173, 180, 184, 185, 186, 188, 191, 206, 207, 209, 213, 213, 214, 217, 222, 225, 227, 227, 229], "ζ = 1/2": [58, 58, 60, 70, 72, 84, 84, 85, 90, 95, 102, 105, 115, 116, 119, 122, 126, 127, 132, 134, 141, 143, 148, 148, 150, 155, 159, 160, 172, 174, 175, 183, 185, 187, 188, 192, 207, 209, 210, 213, 215, 217, 217, 221, 225, 226, 228, 232]}, "(ζ, ζ, ζ)": {"ζ = 0": [0, 0, 0, 81, 81, 81, 82, 82, 82, 105, 113, 113, 113, 115, 115, 115, 120, 120, 142, 142, 146, 146, 146, 154, 160, 160, 160, 166, 166, 166, 182, 187, 187, 189, 189, 189, 203, 203, 203, 214, 214, 214, 214, 225, 225, 227, 227, 227], "ζ = 1/2*": [58, 58, 73, 73, 73, 85, 85, 85, 92, 92, 92, 103, 126, 127, 127, 127, 128, 128, 130, 130, 130, 141, 141, 141, 154, 154, 154, 161, 161, 161, 186, 186, 189, 189, 189, 189, 210, 210, 210, 219, 219, 219, 219, 219, 220, 228, 228, 228], "ζ = 1": [54, 54, 54, 79, 79, 79, 85, 85, 85, 93, 93, 93, 112, 112, 112, 126, 126, 126, 134, 134, 147, 151, 151, 151, 165, 165, 165, 170, 170, 172, 172, 172, 185, 185, 185, 196, 196, 196, 209, 214, 216, 216, 216, 229, 229, 229, 229, 229]}}, "density_of_states": {"bin_width_cm-1": 20, "percent_of_modes": [0, 1, 4, 7, 10, 10, 10, 15, 7, 12, 14, 11]}, "mean_frequency_cm-1": 150, "mean_frequency_by_element_cm-1": {"Rh": 185, "Sb": 139}, "debye_temperature_of_the_mean_frequency_K": 289, "widest_gap_cm-1": 0, "zero_point_energy_meV_per_atom": 28.0, "vibrational_free_energy_meV_per_atom": {"50 K": 27, "100 K": 23, "200 K": 3, "298 K": -29, "600 K": -169, "1000 K": -415}, "vibrational_entropy_J_per_K_mol_atoms": {"50 K": 3.6, "100 K": 12.3, "200 K": 26.2, "298 K": 35.5, "600 K": 52.4, "1000 K": 65.1}, "isochoric_heat_capacity_J_per_K_mol_atoms": {"50 K": 7.8, "100 K": 17.0, "200 K": 22.4, "298 K": 23.8, "600 K": 24.6, "1000 K": 24.8}, "isochoric_specific_heat_at_298_K_J_per_g_K": 0.203, "mean_on_site_force_constant_N_per_m": {"Rh": 223, "Sb": 156}, "rms_displacement_along_one_axis_at_298_K_Å": {"Rh": 0.062, "Sb": 0.074}, "rms_displacement_along_one_axis_at_0_K_Å": {"Rh": 0.032, "Sb": 0.034}}, "structure": {"cell": {"a": 9.311}, "sites": [["Rh", "8c", 0.25, 0.25, 0.25], ["Sb", "24g", 0, 0.1543, 0.3397]], "relaxed_in": "r²SCAN", "starting_structure": "a measured one from the Crystallography Open Database"}, "ground_state": {"method": "r²SCAN", "program": "dft", "energy_above_hull_meV_per_atom": 0, "magnetic_order": "none"}, "notes_on_the_results": {"notes": ["The zone's boundary is listed only where a wave doubles the cell. The softest mode there has 83% of its kinetic energy on Sb and 17% on Rh. Sb moves furthest.", "The spectrum has no gap wider than 6 cm⁻¹.", "It's calculated as a metal, without LO–TO splitting, so if the real crystal has a gap, the top of each band of modes may be too low.", "The remaining notes are on the crystal's structure and ground state.", "The ground state's bands, in r²SCAN, touch or overlap only slightly, and that functional can close a real gap."]}, "run_times": {"this_property": ["r²SCAN single point (16 atoms, 6×6×6 k-mesh): 30 s on 4 vCPUs (AMD EPYC).", "r²SCAN single point, 23 runs: from 36 s (16 atoms, 6×6×6 k-mesh) to 4.0 min (32 atoms, 108 k-points) on 16 vCPUs (AMD EPYC), summing to 52 min.", "phonopy, phonon spectrum and thermal properties from given force constants (16 atoms): 1 s on 4 vCPUs (Intel Xeon).", "phonopy, phonon density of states from given force constants (16 atoms): 1 s on 4 vCPUs (Intel Xeon).", "phonopy, phonon dispersion from given force constants (16 atoms): 1 s on 4 vCPUs (Intel Xeon).", "Together these used 14 vCPU-hours."]}}